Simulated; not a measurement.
{"formula": "BaCaVF7", "space_group": "P2_1/c", "property": "electric field gradients and quadrupole couplings", "method": {"name": "r²SCAN+U (U = 1 eV on V)", "program": "dft", "known_error": "In our tests on 74 crystals, none a known magnet or with a U, 83 quadrupole couplings lay typically 10% from the measured ones, but small ones can be far off, and in four salts with nearly degenerate d orbitals Fe's Mössbauer splittings were mostly 1.6 to 3 times too large."}, "notes": ["The gradients are for atoms at rest. Vzz is the tensor's principal value of largest size. A coupling is the size of eQVzz/h, for the isotope's tabulated quadrupole moment Q (Stone, IAEA, INDC(NDS)-0833, 2021). A site's number counts its element's sites in the structure's order.", "The gradients are those of the magnetic state, whose order, uneven filling of the orbitals or slight distortion can give a site a gradient or an asymmetry that the structure's symmetry forbids. Where it makes a site's atoms differ, the largest is given. An NQR line leaves out the hyperfine field of that order, which would split it.", "The remaining notes are on the crystal's structure and ground state.", "In our tests on five chlorides and bromides, the gap in r²SCAN with a U was up to 1.5 eV too narrow. We have tested no fluoride, whose gap may be several eV too narrow.", "r²SCAN+U can choose the wrong magnetic order, or give one to a crystal that really has none."], "caution": "The crystal's structure or ground state is in some doubt; see the notes after the results.", "structure": {"cell": {"a": 5.57, "b": 10.869, "c": 9.44, "beta": 92.04}, "sites": [["Ba", "4e", 0.2295, 0.1549, 0.476], ["Ca", "4e", 0.2174, 0.5731, 0.3642], ["V", "4e", 0.3036, 0.6532, 0.7051], ["F", "4e", 0.0246, 0.7371, 0.7726], ["F", "4e", 0.1047, 0.5206, 0.1458], ["F", "4e", 0.151, 0.5102, 0.6086], ["F", "4e", 0.2218, 0.7356, 0.5278], ["F", "4e", 0.4031, 0.5568, 0.8632], ["F", "4e", 0.4118, 0.1084, 0.8971], ["F", "4e", 0.4985, 0.7047, 0.2787]], "relaxed_in": "r²SCAN+U (U = 1 eV on V)", "starting_structure": "a calculated one from the Alexandria database"}, "values": {"sites": {"Ba": {"Vzz_1e21_V_per_m2": 6.97, "asymmetry": 0.37, "isotope": "137Ba", "quadrupole_coupling_size_MHz": 39.8, "highest_NQR_line_MHz": 20.3}, "Ca": {"Vzz_1e21_V_per_m2": 2.53, "asymmetry": 0.37, "isotope": "43Ca", "quadrupole_coupling_size_MHz": 2.49, "highest_NQR_line_MHz": 0.527}, "V": {"Vzz_1e21_V_per_m2": -9.39, "asymmetry": 0.35, "Vzz_axis": "at 74° to its shortest bond (to F)", "isotope": "51V", "quadrupole_coupling_size_MHz": 11.8, "highest_NQR_line_MHz": 2.5}, "F1": {"Vzz_1e21_V_per_m2": 5.6, "asymmetry": 0.48}, "F2": {"Vzz_1e21_V_per_m2": -1.91, "asymmetry": 0.51}, "F3": {"Vzz_1e21_V_per_m2": 5.66, "asymmetry": 0.27}, "F4": {"Vzz_1e21_V_per_m2": 4.67, "asymmetry": 0.28}, "F5": {"Vzz_1e21_V_per_m2": 5.59, "asymmetry": 0.41}, "F6": {"Vzz_1e21_V_per_m2": 5.27, "asymmetry": 0.69}, "F7": {"Vzz_1e21_V_per_m2": 4.94, "asymmetry": 0.08}}}, "ground_state": {"method": "r²SCAN+U", "program": "dft", "energy_above_hull_meV_per_atom": 30, "magnetic_order": "ferromagnetic", "kind_of_order_is_decided_in_this_method": false}, "notes_on_the_results": {"notes": ["By Löwdin's projections, V's d orbitals hold 3.09 electrons, and dxy + dx²−y² − (dxz + dyz)/2 − dz² is −0.70, with z along the axis of Vzz. These counts move charge from anions to cations, so they compare only between sites with like neighbours, and to about 0.03 electron. A positive imbalance makes Vzz more positive, but uneven p orbitals, which aren't counted, often outweigh it.", "The remaining notes are on the crystal's structure and ground state.", "The magnetic order is undecided, since the lowest states are too close to rank with confidence.", "The electrons with a U may settle in several states, and this is the lowest that a search found in this cell."]}, "run_times": {"this_property": ["r²SCAN+U single point with electric field gradients (40 atoms, 72 k-points, spin-polarised): 88 s on 16 vCPUs (AMD EPYC).", "r²SCAN+U single point (40 atoms, 72 k-points, spin-polarised): 91 s on 16 vCPUs (AMD EPYC).", "Together these used 48 vCPU-minutes."]}}